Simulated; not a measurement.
{"material": "amorphous Si₆₉Sr₃₁ oxynitride with 31% N", "family": "silicate, aluminate and oxynitride glasses", "design": {"Al": 0, "Mg": 0, "Sr": 31, "La": 0, "Y": 0, "Sc": 0, "Ta": 0, "Ti": 0, "nitrogen": 31}, "nominal_atomic_percent": {"Si": 28.01, "Sr": 12.59, "O": 40.99, "N": 18.41}, "method": "A learned potential (a NEP fitted to r²SCAN) cooled 16 melts of about 402 atoms from 3983 K at 7 K/ps in LAMMPS. Anions were kept from pairing in the melts, and any percentage of N in the name is of the anions. The densities and neighbours are the potential's, at 300 K, over the 16 that stayed amorphous. The mean coordination counts the anions around a cation, which lie within 2.1 Å of Si and 3.3 Å of Sr, or 0.1 Å more for nitrogen. The neighbours are counted in the same way. The rest are means over small cells, which the potential quenched faster. r²SCAN in the DFT code relaxed the atoms without spin, in a cell whose volume the potential had set, and HSE06 was run on the result. A gap lies between a cell's highest filled and lowest empty levels at Γ, so tail and defect states count. The formation energy is from the elements' crystals and O₂ and N₂ molecules, with no correction. The quench is many orders of magnitude faster than any real melt's, and the glass has no hydrogen or pores, so a deposited film may be denser or lighter. This composition may crystallise, unmix or lose nitrogen when it is really melted.", "check_against_measurements": {"summary": "This method's density was compared with 56 measurements on bulk silicate, aluminate and oxynitride glasses, of which 23 were new after the potential's last refit. It was 4% low on average and 11% low at worst, in the only glass with Ta, and a change between two glasses was off by 3.7% (root mean square). Only one glass had Ti, and every one with nitrogen also had Mg, Sr, Sc, Y or La. The number density is the same quantity over the known mean mass, so it has the same errors. No deposited film was compared, and nor was any gap, formation energy or coordination number.", "properties": {"density": {"bar": "met", "least_change_taken_as_resolved": "8%"}, "number density": {"bar": "met", "least_change_taken_as_resolved": "8%"}}}, "density_g_per_cm3": {"mean": 3.282, "standard_error": 0.012}, "atoms_per_nm3": {"mean": 70.502, "standard_error": 0.232}, "mean_coordination": {"mean": 4.921, "standard_error": 0.013}, "formation_energy_ev_per_atom": {"mean": -2.435, "standard_error": 0.01}, "r2scan_gap_ev": {"mean": 3.439, "standard_error": 0.128}, "hse06_gap_ev": {"mean": 4.338, "standard_error": 0.134}, "each_glass_density_g_per_cm3": [3.359, 3.264, 3.235, 3.226, 3.31, 3.279, 3.291, 3.283, 3.335, 3.351, 3.301, 3.228, 3.242, 3.216, 3.252, 3.342], "neighbours": {"Si": {"O": {"number": 2.397, "distance_angstrom": 1.655}, "N": {"number": 1.605, "distance_angstrom": 1.719}}, "Sr": {"O": {"number": 5.096, "distance_angstrom": 2.692}, "N": {"number": 1.87, "distance_angstrom": 2.842}}}, "small_cells": {"asked": 6, "relaxed": 6, "with_hse06": 6, "whose_relaxation_ended_early": 0, "with_crystalline_order": 0}, "run_times": ["a learned potential's quench at 7 K/ps in LAMMPS, 4 melts to a run, 4 runs (401 to 402 atoms): 2,771 to 4,075 s each on 4 vCPUs (AMD EPYC).", "a learned potential's quench of 6 small cells in LAMMPS (79 atoms): 258 s on 4 vCPUs (AMD EPYC).", "r²SCAN relaxation, 6 runs (76 to 84 atoms): 38 to 165 s each on 16 vCPUs (Intel Xeon).", "r²SCAN single point, 6 runs (76 to 84 atoms): 8 to 18 s each on 16 vCPUs (Intel Xeon).", "HSE06 single point, 6 runs (76 to 84 atoms): 19 to 53 s each on 16 vCPUs (Intel Xeon)."]}